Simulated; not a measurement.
{"formula": "MnTi(PO4)2", "space_group": "P2_1/m", "property": "orbital make-up of the electronic states", "method": {"name": "r²SCAN+U (U = 1.7 eV on Mn and 1.4 eV on Ti), with Löwdin's projections of the states", "program": "our DFT code", "known_error": "In our tests on eleven compounds of Cr to Ni, VASP's U, which acts on other orbitals than our DFT code's, gave the d states 1 to 9 points more of the valence edge, in one made the lowest empty state another band's, and moved the d states' centre up by up to 0.4 eV and the anion's p down by up to 0.6 in the five where those were compared, while another choice of orbitals often changes a share by 10 to 60% of itself."}, "notes": ["Our DFT code projects the states on free atoms' orbitals, made orthogonal by Löwdin's method, and our own script averages over energy, so counts and shares are approximate.", "A shell's centre is the mean energy of the middle 80% of its filled states, over all its element's atoms, and its marks are the means around their 10% and 90% points. Its count includes its share of the bonds, so a formally empty shell has one too.", "What a shell has below the lowest energy that is counted, as in the 2s bands of N, O and F, is left out, so its count can be short.", "Energies are from the valence-band top, and states are counted down to −12 eV. A shell may have gaps between its marks, so its centre is a mean and needn't be a level. Weight in a distant band can pull a mark far out, and the centre too.", "The U lowers the filled states of the shell that it acts on and raises the empty ones, so these figures depend on its size.", "The shares of the highest filled and the lowest empty state are means over any states that are degenerate with them. Those within 0.3 eV can differ, since a flatter band nearby can outweigh that state.", "The rest of the states lies in shells that aren't named, such as most elements' outer s, or in no orbital, as between the atoms. Most metals' empty p shells aren't projected on, so their neighbours' counts and shares take in part of that weight.", "The remaining notes are on the crystal's structure and ground state.", "In our tests on oxides of divalent Mn or Ni, the gap in r²SCAN with a U was mostly too narrow, by up to 1.8 eV.", "r²SCAN+U can choose the wrong magnetic order, or give one to a crystal that really has none."], "values": {"filled_shells": {"Mn 3d": {"electrons_per_atom": 5.1, "centre_eV": -2.19, "lower_mark_eV": -5.0, "upper_mark_eV": -0.4}, "Ti 3d": {"electrons_per_atom": 1.9, "centre_eV": -5.01, "lower_mark_eV": -8.2, "upper_mark_eV": -2.3}, "P 3p": {"electrons_per_atom": 1.0, "centre_eV": -6.54, "lower_mark_eV": -7.5, "upper_mark_eV": -3.7}, "O 2p": {"electrons_per_atom": 5.0, "centre_eV": -4.35, "lower_mark_eV": -7.7, "upper_mark_eV": -2.0}}, "shares_within_0.3_eV_of_the_valence_band_top_percent": {"Mn 3d": 58, "O 2p": 32, "Ti 3d": 3, "P 3p": 1, "the rest": 7}, "shares_within_0.3_eV_of_the_conduction_band_bottom_percent": {"Ti 3d": 81, "O 2p": 13, "P 3p": 2, "Mn 3d": 1, "the rest": 3}, "shares_of_the_highest_filled_state_percent": {"Mn 3d": 57, "O 2p": 34, "Ti 3d": 2, "P 3p": 1, "the rest": 6}, "shares_of_the_lowest_empty_state_percent": {"Ti 3d": 84, "O 2p": 9, "P 3p": 2, "Mn 3d": 1, "the rest": 4}}, "structure": {"cell": {"a": 4.931, "b": 5.931, "c": 9.993, "beta": 90.42}, "sites": [["Mn", "2e", 0.0437, 0.25, 0.2731], ["Ti", "2e", 0.4571, 0.25, 0.7786], ["P", "2e", 0.5683, 0.25, 0.0918], ["P", "2e", 0.8761, 0.25, 0.6027], ["O", "2e", 0.1739, 0.25, 0.6489], ["O", "2e", 0.2664, 0.25, 0.1024], ["O", "2e", 0.6524, 0.25, 0.9428], ["O", "2e", 0.8527, 0.25, 0.4542], ["O", "4f", 0.2797, 0.5537, 0.3266], ["O", "4f", 0.2952, 0.5441, 0.8364]], "relaxed_in": "r²SCAN+U (U = 1.7 eV on Mn and 1.4 eV on Ti)", "starting_structure": "a calculated one from the Materials Project"}, "ground_state": {"method": "r²SCAN+U", "program": "our DFT code", "energy_above_hull_meV_per_atom": 29, "magnetic_order": "antiferromagnetic"}, "notes_on_the_results": {"notes": ["The remaining notes are on the crystal's structure and ground state.", "Another structure of this formula, one from the Materials Project in space group R3, lies 15 meV per atom below the crystal."]}, "run_times": {"this_property": ["Our DFT code, r²SCAN+U single point with density of states (48 atoms, 48 k-points, 384-point k-mesh for the density of states, spin-polarised): 7.7 min on 16 vCPUs (AMD EPYC)."]}}